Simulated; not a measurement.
{"formula": "Mn3O2F4", "space_group": "Pmn2_1", "property": "electric field gradients and quadrupole couplings", "method": {"name": "r²SCAN+U (U = 1.7 eV on Mn)", "program": "dft", "known_error": "In our tests on 74 crystals, none a known magnet or with a U, 83 quadrupole couplings lay typically 10% from the measured ones, but small ones can be far off, and in four salts with nearly degenerate d orbitals Fe's Mössbauer splittings were mostly 1.6 to 3 times too large."}, "notes": ["The gradients are for atoms at rest. Vzz is the tensor's principal value of largest size. A coupling is the size of eQVzz/h, for the isotope's tabulated quadrupole moment Q (Stone, IAEA, INDC(NDS)-0833, 2021). A site's number counts its element's sites in the structure's order.", "The gradients are those of the magnetic state, whose order, uneven filling of the orbitals or slight distortion can give a site a gradient or an asymmetry that the structure's symmetry forbids. Where it makes a site's atoms differ, the largest is given. An NQR line leaves out the hyperfine field of that order, which would split it.", "The remaining notes are on the crystal's structure and ground state.", "In our tests on five chlorides and bromides, the gap in r²SCAN with a U was up to 1.5 eV too narrow. We have tested no fluoride, whose gap may be several eV too narrow.", "r²SCAN+U can choose the wrong magnetic order, or give one to a crystal that really has none."], "caution": "The crystal's structure or ground state is in some doubt; see the notes after the results.", "values": {"sites": {"Mn1": {"Vzz_1e21_V_per_m2": 2.59, "asymmetry": 0.3, "Vzz_axis": "at 56° to its shortest bond (to O)", "isotope": "55Mn", "quadrupole_coupling_size_MHz": 20.7, "highest_NQR_line_MHz": 6.09}, "Mn2": {"Vzz_1e21_V_per_m2": 2.26, "asymmetry": 0.35, "Vzz_axis": "at 34° to its shortest bond (to O)", "isotope": "55Mn", "quadrupole_coupling_size_MHz": 18.0, "highest_NQR_line_MHz": 5.29}, "O": {"Vzz_1e21_V_per_m2": -10.3, "asymmetry": 0.34, "isotope": "17O", "quadrupole_coupling_size_MHz": 6.39, "highest_NQR_line_MHz": 1.87}, "F1": {"Vzz_1e21_V_per_m2": -6.01, "asymmetry": 0.28}, "F2": {"Vzz_1e21_V_per_m2": -8.64, "asymmetry": 0.21}, "F3": {"Vzz_1e21_V_per_m2": 8.46, "asymmetry": 0.75}}}, "structure": {"cell": {"a": 9.683, "b": 4.693, "c": 4.591}, "sites": [["Mn", "2a", 0, 0.2449, 0], ["Mn", "4b", 0.1742, 0.7087, 0.4646], ["O", "4b", 0.1712, 0.4426, 0.1576], ["F", "2a", 0, 0.5085, 0.6491], ["F", "2a", 0, 0.8991, 0.2861], ["F", "4b", 0.1605, 0.0145, 0.7583]], "relaxed_in": "r²SCAN+U (U = 1.7 eV on Mn)", "starting_structure": "a calculated one from the Materials Project"}, "ground_state": {"method": "r²SCAN+U", "program": "dft", "energy_above_hull_meV_per_atom": 44, "magnetic_order": "ferromagnetic"}, "notes_on_the_results": {"notes": ["By Löwdin's projections, Mn1's d orbitals hold 5.13 electrons, and dxy + dx²−y² − (dxz + dyz)/2 − dz² is +0.02, with z along the axis of Vzz; Mn2's d orbitals hold 4.98 electrons, and dxy + dx²−y² − (dxz + dyz)/2 − dz² is 0.00, with z along the axis of Vzz. These counts move charge from anions to cations, so they compare only between sites with like neighbours, and to about 0.03 electron. A positive imbalance makes Vzz more positive, but uneven p orbitals, which aren't counted, often outweigh it.", "The remaining notes are on the crystal's structure and ground state.", "Another structure of this formula, one from the Materials Project in space group P4_2/mnm, lies 14 meV per atom below the crystal.", "The electrons with a U may settle in several states, and this is the lowest that a search found in this cell."]}, "run_times": {"this_property": ["r²SCAN+U single point with electric field gradients (18 atoms, 180 k-points, spin-polarised): 36 s on 16 vCPUs (AMD EPYC).", "r²SCAN+U single point (18 atoms, 180 k-points, spin-polarised): 45 s on 16 vCPUs (Intel Xeon).", "Together these used 22 vCPU-minutes."]}}